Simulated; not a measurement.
{"formula": "OsO2", "space_group": "P4_2/mnm", "property": "relaxed structure and ground state", "method": {"name": "PBE+D3", "program": "dft", "in_general": "The crystal is relaxed with density functional theory in a plane-wave PAW code, using PBE+D3, with spin. That is PBE, a GGA functional, with the D3(BJ) correction for dispersion forces. DFT starts from a learned potential's guess (PET-MAD or PET-OMat) where that lies near the starting structure, and from the starting structure too where the guess goes far. A few collinear magnetic orders are tried wherever a moment survives, and the relaxation keeps the starting symmetry unless such an order lowers it. All this is at 0 K, for perfectly ordered crystals, without zero-point energy, spin–orbit coupling or a Hubbard U."}, "structure": {"cell": {"a": 4.485, "c": 3.2}, "sites": [["Os", "2a", 0, 0, 0], ["O", "4f", 0.3083, 0.3083, 0]], "relaxed_in": "PBE+D3", "starting_structure": "a measured one from the Crystallography Open Database", "before_relaxation": {"space_group": "P4_2/mnm", "cell": {"a": 4.5, "c": 3.184}, "sites": [["Os", "2a", 0, 0, 0], ["O", "4f", 0.3081, 0.3081, 0]]}}, "values": {"volume_Å3_per_atom": 10.73, "density_g_per_cm3": 11.47, "formation_energy_eV_per_atom": -0.901, "band_gap_eV": 0.0, "magnetic_order": "none"}, "measured": ["Measured at an unlisted temperature: a = 4.500 Å and c = 3.184 Å (Baur and Khan, Acta Crystallographica B, 1971; COD 9007542). The relaxed volume is 0.2% smaller. In the measured cell, the relaxed fractional coordinates put every atom within 0.01 Å of its measured place."], "notes_on_the_results": {"notes": ["Relaxed OsO₂: space group P4_2/mnm, 6 atoms in the primitive cell, 10.73 Å³ per atom, 11.47 g/cm³", "Neighbours: Os has 6 O (2 at 1.96 and 4 at 2.01 Å) [OsO₆ octahedron, angles 74 to 106°]. O has 3 Os (1 at 1.96 and 2 at 2.01 Å). The shortest Os–Os distance is 3.20 Å.", "Formation energy: −0.901 eV per atom, from hcp Os (space group P6_3/mmc) and O₂ molecules.", "Magnetism: no moments. No lower state came from starting with parallel or opposed spins.", "Band gap (PBE+D3): none, so it is a metal. The density of states at the Fermi level, averaged over about 0.1 eV, is 0.46 per eV per atom."]}, "run_times": {"this_calculation": ["PBE+D3 single point, 13 runs: from 3 s (6 atoms, 300 k-points, light settings) to 7 s (12 atoms, 160 k-points, spin-polarised, light settings) on 4 vCPUs (AMD EPYC), summing to 57 s.", "PBE+D3 relaxation (6 atoms, 588 k-points, 6 steps): 7 s on 4 vCPUs (AMD EPYC).", "PBE+D3 single point with band energies (6 atoms, 648 k-points, bands at 312 k-points): 5 s on 4 vCPUs (AMD EPYC).", "s-dftd3, D3 dispersion energies at several volumes (6 atoms): 1 s on 4 vCPUs (AMD EPYC).", "Together these used 4.7 vCPU-minutes."]}}